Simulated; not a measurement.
{"formula": "AlSe", "space_group": "R3m", "property": "band gap", "method": {"name": "HSE06, without phonons or spin–orbit coupling, but for the values that name the coupling", "program": "dft", "known_error": "In our tests on 150 semiconductors to which it gave 1 to 4 eV, HSE06 missed the measured gap by 0.3 eV on average, and was up to about 1 eV too narrow in ionic ones."}, "notes": ["Coordinates of k are in the reciprocal axes of the conventional cell."], "caution": "The crystal's structure or ground state is in some doubt; see the notes after the results.", "values": {"band_gap_eV": 1.86, "gap_type": "indirect", "valence_top_at": "zone-boundary point k = (0, 0, 1.5)", "conduction_bottom_at": "zone-boundary point k = (0.5, 0, 0.5)", "least_direct_gap_eV": 2.94, "least_direct_gap_at": "zone-boundary point k = (0, 0, 1.5)", "band_gap_with_spin_orbit_eV": 1.84}, "structure": {"cell": {"a": 3.747, "c": 24.663}, "sites": [["Al", "3a", 0, 0, 0], ["Al", "3a", 0, 0, 0.1045], ["Se", "3a", 0, 0, 0.2869], ["Se", "3a", 0, 0, 0.4843]], "relaxed_in": "r²SCAN+rVV10", "starting_structure": "a calculated one, made by putting other elements into a structure from the Materials Project or the Crystallography Open Database and relaxing it with the learned potential PET-OMat"}, "ground_state": {"method": "r²SCAN+rVV10", "program": "dft", "energy_above_hull_meV_per_atom": 11, "band_gap_eV": 1.48, "magnetic_order": "none"}, "notes_on_the_results": {"notes": ["The gap with spin–orbit coupling is HSE06's, less the 0.02 eV that the coupling takes from the gap in r²SCAN on this structure.", "The remaining notes are on the crystal's structure and ground state.", "Only estimates put some other structures of this formula higher, so one may still be lower. They rest on stored DFT results in the DFT code's r²SCAN, shifted by a fit to the scale of the DFT code's r²SCAN+rVV10. Only the shift depends on structures that a learned potential relaxed."]}, "run_times": {"this_property": ["HSE06 single point with band energies (4 atoms, 196 k-points, bands at 4 k-points): 14 s on 16 vCPUs (Intel Xeon).", "r²SCAN single point, 2 runs (4 atoms): 5 s (100 k-points) and 7 s (400 k-points) on 4 vCPUs (AMD EPYC).", "r²SCAN single point with band energies, 2 runs (4 atoms, 100 k-points): 6 s (bands at 28 k-points) and 8 s (bands at 80 k-points) on 4 vCPUs (AMD EPYC).", "r²SCAN+SOC single point with band energies (4 atoms, 100 k-points, with a search for the band edges over many further k-points): 8 s on 16 vCPUs (AMD EPYC).", "Together these used 7.6 vCPU-minutes.", "Of these, the runs added for a study of the band edges with spin–orbit coupling (methods run: r²SCAN, r²SCAN+SOC) used 3.9 vCPU-minutes.", "A calculation may also rest on runs that weren't added for it."]}}